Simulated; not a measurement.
{"formula": "RbLi2Br3", "space_group": "Immm", "property": "refractive index and optical absorption", "method": {"name": "r²SCAN+rVV10 by independent particles, moved to HSE06's gap, without excitons, local fields, phonons or spin–orbit coupling", "program": "dft", "known_error": "In our tests on 54 crystals with direct gaps over 1.2 eV, it missed the refractive index measured below the gap by 3% on average, while Abbe numbers were about a quarter too high, and absorption near the edge was often only half the measured."}, "notes": ["The onsets rest on HSE06's gap, which is too narrow in such halides, and leave out excitons, which lower a real edge and so take back part of that error. In our tests on five, that gap lay from 1.5 eV under the measured edge of absorption to 0.3 above it.", "The remaining notes are on the crystal's structure and ground state.", "The gap of a halide in r²SCAN+rVV10 is typically 25 to 35% too narrow, by our tests."], "caution": "Some of these results are doubtful; see the notes after them.", "values": {"refractive_index_at_long_wavelengths": 1.71, "electronic_permittivity": 2.93, "refractive_index_at_589_nm": 1.74, "refractive_index_at_589_nm_by_polarisation": {"along a": 1.73, "along b": 1.75, "along c": 1.73}, "birefringence_at_long_wavelengths": 0.016, "birefringence_at_589_nm": 0.019, "abbe_number": 39, "onset_of_direct_absorption_at_1_per_μm_eV": 5.63, "onset_above_band_gap_eV": 0.12, "onset_of_direct_absorption_at_10_per_μm_eV": 6.61, "direct_absorption_at_589_nm_per_μm": 0, "efficiency_of_an_ideal_solar_cell_0.5_μm_thick_by_direct_absorption_percent": 0.0}, "structure": {"cell": {"a": 4.346, "b": 5.566, "c": 13.336}, "sites": [["Rb", "2a", 0, 0, 0], ["Li", "4i", 0, 0, 0.3092], ["Br", "2c", 0.5, 0.5, 0], ["Br", "4j", 0.5, 0, 0.2057]], "relaxed_in": "r²SCAN+rVV10", "starting_structure": "a calculated one, made by putting other elements into a structure from the Materials Project or the Crystallography Open Database and relaxing it with the learned potential PET-OMat"}, "ground_state": {"method": "r²SCAN+rVV10", "program": "dft", "energy_above_hull_meV_per_atom": 6, "magnetic_order": "none"}, "notes_on_the_results": {"notes": ["Every transition is moved up by 0.56 eV, which makes the least direct gap 5.51 eV, as in HSE06. That is also its band gap.", "The transition across r²SCAN+rVV10's least direct gap, at Γ, is allowed: its Kane energy 2|p|²/m is 2.59 eV, as a mean over polarisations (0.00 along a, 7.8 along b and 0.00 along c).", "Some polarisation reaches 1 per μm at 5.53 eV, and at 6.10 eV all of them do, a spread of 0.57 eV. By axis, it is first reached at 6.01 eV along a, 5.53 eV along b and 6.10 eV along c.", "Up to 13 eV, the mean ε₂, smoothed by 0.1 eV, has peaks of 4.8 at 8.1 eV and 4.9 at 10.2 eV.", "Spin–orbit coupling, which is left out, narrows the band gap by 0.07 eV, and may move the onsets by as much."]}, "run_times": {"this_property": ["HSE06 single point with band energies (6 atoms, 48 k-points, bands at 4 k-points): 8 s on 16 vCPUs (Intel Xeon).", "r²SCAN+rVV10 single point with independent-particle optics (6 atoms, 120 k-points, 60-point k-mesh for the optics, 48 bands, k·p interpolation between the k-points): 28 s on 4 vCPUs (Intel Xeon).", "r²SCAN+rVV10 single point with independent-particle optics (6 atoms, 120 k-points, 1 k-point for the optics, 17 empty bands): 22 s on 4 vCPUs (Intel Xeon).", "Together these used 5.5 vCPU-minutes."]}}